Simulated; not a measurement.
{"material": "amorphous Zr₀.₈Ga₀.₂O₁.₉ on 4H-SiC", "family": "amorphous insulators on GaN and silicon carbide", "design": {"channel": "4H-SiC", "host": "Zr", "guest": "Ga", "share": 0.2, "nitrogen": 0}, "what": "band alignment of amorphous Zr₀.₈Ga₀.₂O₁.₉ on 4H-SiC(0001)", "method": "The line-up is the mean of 10 stacks in r²SCAN, and the insulator's edges are the median of 6 vibrating cells in dielectric-dependent PBE0. All were quenched with the learned potential PET-MAD. The channel's edges are HSE06's, with spin–orbit coupling. The code is our DFT code, but for the channel's lattice and spin–orbit shift and the permittivity, which are VASP's. The interfaces are abrupt, with no interlayer. A stack has a gap if r²SCAN gives it over 0.3 eV at its one k-point. The others are averaged in, and the barriers are unsound if they are the majority. The optical permittivity is from r²SCAN in VASP.", "check_against_measurements": {"summary": "Barriers for holes were compared with 18 photoemission values from three groups, mostly of simple oxides on GaN. A change of insulator within one group's values was 0.63 eV off, against 1.03 eV for predicting no change, but among the metal oxides alone it was hardly better than predicting no change. Barriers for electrons failed the same check (1.6 eV off, no better than no change), and oxynitrides, the interface's own dipole and the other properties are unchecked.", "properties": {"barrier for holes": {"bar": "missed, with an error in a change of 0.63 eV, where 0.5 was allowed and predicting no change gives 1.03", "least_change_taken_as_resolved": "0.65 eV"}}, "failed": {"barrier for electrons": "an error in a change of 1.63 eV, against a bar of 0.50 and 1.60 for predicting no change"}}, "known_limit": "Against 12 measured cases on GaN and SiC, ten of this method's conduction edges were within about 0.8 eV, as often high as low. MgO's was about 3 eV too low, and that of an oxide of Al and Ti 1.5 eV too high. So a change in the barrier for electrons between insulators was no better than predicting none.", "caveats": ["By our own rule, a cell is partly crystallised if its cations' strongest Bragg peak is over half a perfect crystal's. Glassy ones have 0.15 to 0.4 of it, and some lie between.", "The hybrid's gaps of these glasses can miss those of real films by about 2 eV either way. Silica's is 9.9 eV against a measured 8.9 (Afanas'ev and Stesmans, 2000), and MgO's barriers on GaN are 2.3 eV for holes and 0.1 for electrons, against a measured 1.2 and 2.8 (Supardan and colleagues, 2019)."], "percent_of_stacks_with_a_gap": 100.0, "channel_gap_ev": 3.137, "values": {"electron_barrier_ev": 0.308, "hole_barrier_ev": 2.088, "insulator_gap_ev": 5.533, "density_g_cm3": 5.136, "optical_permittivity": 4.244}, "standard_errors_of_sampling": {"electron_barrier_ev": 0.09, "hole_barrier_ev": 0.056, "insulator_gap_ev": 0.079, "density_g_cm3": 0.064, "optical_permittivity": 0.046}, "partly_crystallised_but_counted_with_the_rest": {"stacks": "0 of 10", "cells_of_the_glass": "0 of 6"}, "definitions": "The barrier for holes is the channel's valence edge less the insulator's, and that for electrons is the insulator's conduction edge less the channel's. By our own rule, the glass's valence edge passes over one filled level for every 20 anions, which in oxides usually puts it 0.2 to 0.7 eV under the highest, and with nitrogen can put it further. Its conduction edge passes over up to as many empty levels that are spread over fewer than ten atoms.", "run_times": ["r²SCAN and HSE06 on the channel's crystal in our DFT code (8 atoms): 8 s on 16 vCPUs (Intel Xeon).", "melt, quench and vibrations of the glass with PET-MAD, 6 runs (116 atoms): 1,118 to 2,377 s each on 4 vCPUs (AMD EPYC, Intel Xeon).", "r²SCAN relaxation of the glass in our DFT code, 6 runs (116 atoms): 289 to 874 s each on 16 vCPUs (AMD EPYC, Intel Xeon).", "levels of the glass in our DFT code, once with HSE06 and twice with dielectric-dependent PBE0, 6 runs (116 atoms): 383 to 644 s each on 16 vCPUs (AMD EPYC, Intel Xeon).", "melt and quench of the insulator on the channel with PET-MAD, 10 runs (267 atoms): 562 to 1,664 s each on 16 vCPUs (AMD EPYC, Intel Xeon).", "r²SCAN relaxation of the stack in our DFT code, 10 runs (363 atoms): 187 to 596 s each on 16 vCPUs (AMD EPYC, Intel Xeon)."]}